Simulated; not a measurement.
{"formula": "Rb2Ga4O7", "space_group": "P-31m", "property": "relaxed structure and formation energy", "method": {"name": "r²SCAN", "program": "dft", "known_error": "On oxides and halides in our tests, it missed measured formation enthalpies by 0.07 eV per atom and volumes by 1% on average. Its competing phases and elements may have used any of our builds. Put on one zero, their energies agreed within 0.13 meV per atom in nine of ten, but about one magnetic run in fifty ended in another state."}, "notes": ["A learned potential took the relaxation's first steps, and DFT finished it. No distortion of lower symmetry was looked for, except any that an order of spins or orbitals brings, so the crystal may be unstable against one.", "The hull is built from a list of measured and predicted phases of these elements, in the same method. Most of those were relaxed by a learned potential and then loosely by DFT, which in a few left the potential's cell as it was.", "A label such as Ga1 counts that element's sites, in the structure's order.", "The formation energy is relative to bcc Rb, α-Ga and O₂ molecules.", "Our list of phases has no other structure of this formula, so none was compared.", "The gap in r²SCAN is typically 20 to 30% too narrow, by our tests."], "structure": {"cell": {"a": 5.177, "c": 6.901}, "sites": [["Rb", "2c", "1/3", "2/3", 0], ["Ga", "2d", "1/3", "2/3", 0.5], ["Ga", "2e", 0, 0, 0.272], ["O", "1a", 0, 0, 0], ["O", "6k", 0.3486, 0, 0.3416]], "relaxed_in": "r²SCAN", "before_relaxation": {"source": "a calculated one, made by putting other elements into a structure from the Materials Project or the Crystallography Open Database and relaxing it with the learned potential PET-OMat", "space_group": "P-31m", "cell": {"a": 5.261, "c": 6.984}, "sites": [["Rb", "2c", "1/3", "2/3", 0], ["Ga", "2d", "1/3", "2/3", 0.5], ["Ga", "2e", 0, 0, 0.2724], ["O", "1a", 0, 0, 0], ["O", "6k", 0.3487, 0, 0.3407]]}}, "values": {"formation_energy_eV_per_atom": -2.017, "energy_above_hull_meV_per_atom": 30, "cohesive_energy_eV_per_atom": 4.54, "band_gap_eV": 3.67, "gap_is_direct": true, "least_direct_gap_eV": 3.67, "density_g_per_cm3": 5.82, "volume_Å3_per_atom": 12.32, "magnetic_order": "none", "dimensions_of_bonding": 3, "is_polar": false, "nearest_neighbours_Å": {"Ga–O": 1.87, "Rb–O": 2.9}, "neighbours": {"Rb": "9 O (6 at 2.90 and 3 at 2.99 Å) and 3 Rb at 2.99 Å", "Ga1": "6 O at 2.01 Å [GaO₆ octahedron, angles 84 to 93°]", "Ga2": "4 O (3 at 1.87 and 1 at 1.88 Å) [GaO₄ tetrahedron, angles 105 to 114°]", "O1": "2 Ga at 1.88 Å (180° apart) and 6 Rb at 2.99 Å", "O2": "3 Ga (1 at 1.87 and 2 at 2.01 Å) and 2 Rb at 2.90 Å"}, "shortest_distances_of_other_pairs_Å": {"Ga–Ga": 2.99, "Rb–Ga": 3.45}, "lowest_mixture_of_other_formulas": [{"formula": "RbGaO2", "space_group": "Pbca", "share_of_atoms": 0.554, "formation_energy_eV_per_atom": -2.013, "structure_is_by_analogy": true}, {"formula": "RbGa11O17", "space_group": "P6_3/mmc", "share_of_atoms": 0.446, "formation_energy_eV_per_atom": -2.09, "structure_is_by_analogy": true}], "energy_above_that_mixture_meV_per_atom": 30}, "notes_on_the_results": {"notes": ["Through its 6 O, Ga1 shares edges with 3 Ga, and corners with 6 Ga (Ga–O–Ga 121°). Through its 4 O, Ga2 shares corners with 7 Ga (Ga–O–Ga 121 to 180°). That count leaves out Rb.", "The relaxed crystal is itself among the listed phases, one built by analogy with a form of Rb₂In₄O₇.", "No moments survive from a start with parallel spins.", "The band gap is direct, at Γ."]}, "run_times": {"relaxation_and_ground_state": ["The learned potential PET-MAD, first guess at the structure, which DFT may not use (13 atoms): 16 s on 4 vCPUs (AMD EPYC).", "r²SCAN single point, 2 runs (13 atoms): 7 s (294 k-points) and 10 s (81 k-points, spin-polarised) on 4 vCPUs.", "r²SCAN relaxation (13 atoms, 81 k-points, 5 steps): 14 s on 4 vCPUs (Intel Xeon Platinum 8375C).", "r²SCAN single point with band energies, 2 runs (13 atoms, 81 k-points): 4 s (bands at 9 k-points) and 10 s (bands at 50 k-points) on 4 vCPUs.", "Together these used 4.1 vCPU-minutes."]}}